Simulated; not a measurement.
{"formula": "CdZn3Te4", "space_group": "P-43m", "property": "point defect", "of": {"defect": "Cd on Zn's site"}, "method": {"name": "DD-RSH-CAM supercell at one k-point, with the atoms held where r²SCAN+rVV10 left them after a search in PBEsol, and corrected for its size", "program": "VASP 6.6.1, with our DFT code for the band gap and the permittivities, and pydefect 0.10.1 for the correction", "known_error": "This sort of defect wasn't checked systematically, but donors' levels deeper than 0.1 eV were 0.4 eV from measured ones on average, and anion vacancies' 0.2 eV."}, "notes": ["Charges from +2 to −2 were calculated, in a supercell of 48 atoms whose images lie 10.7 Å apart. There, at one mean-value k-point, away from Γ, VASP relaxed eleven defect structures with PBEsol, and then, with r²SCAN+rVV10, the best at each charge that the defect held. A relaxation stops, often at its first step in the second functional, once it is predicted to gain under 4 meV more in the first or 8 meV in the second, and that gain is counted. One that runs out of steps may have up to 50 meV left. The size correction (after Kumagai and Oba) uses a static permittivity of 10.5.", "An electron that might trap itself beside it wasn't sought. Only the nearest neighbours are listed, so longer bonds may be left out.", "The remaining notes are on the crystal's structure and ground state.", "The gap in r²SCAN+rVV10 is typically 20 to 30% too narrow, by our tests.", "With spin–orbit coupling a gap in r²SCAN+rVV10 is usually too narrow, so it needn't be nearer the real one than the gap without."], "structure": {"cell": {"a": 6.192}, "sites": [["Cd", "1a", 0, 0, 0], ["Zn", "3c", 0, 0.5, 0.5], ["Te", "4e", 0.2598, 0.2598, 0.2598]], "relaxed_in": "r²SCAN+rVV10", "starting_structure": "an ordered model of a disordered alloy, made by putting other elements into a structure from the Materials Project or the Crystallography Open Database and relaxing it with the learned potential PET-OMat"}, "values": {"host_band_gap_eV": 2.5, "stable_charges": [0], "transition_levels": []}, "ground_state": {"method": "r²SCAN+rVV10", "program": "our DFT code", "energy_above_hull_meV_per_atom": 11, "magnetic_order": "none"}, "notes_on_the_results": {"notes": ["VASP then ran DD-RSH-CAM on one of the defect's structures and on the perfect cell, with the atoms held. Those are the states that were stable in r²SCAN or might become so, and the hybrid hasn't tested any other charge. The valence-band top is the perfect cell's highest level, moved by r²SCAN's step from its k-point to the true top, and the gap of 2.5 eV is DD-RSH-CAM's by our DFT code. These values leave out spin–orbit coupling, which narrows the ground state's gap by 0.27 eV. DD-RSH-CAM's share of exact exchange falls from 100% at short range to 13% at long range, which is the inverse of the crystal's electronic permittivity, and is half way between at 0.4 Å.", "The defect is neutral at every Fermi level, with no level found in the gap. No positive state was found to be stable in the gap. No negative state was found to be stable in the gap.", "Counting from the valence-band top, the study from r²SCAN+rVV10's energies, in HSE06's gap of 2.0 eV, has no level in the gap.", "At a charge of 0, it has 4 Te at 2.79 Å, where Zn had 4 Te at 2.65 Å."]}, "run_times": {"this_property": ["Our DFT code, r²SCAN DFPT permittivity and Born charges with their ground state (8 atoms, 54 k-points, 6×6×6 k-mesh for the density and further k-points of its own for the field's response): 38 s on 4 vCPUs (AMD EPYC).", "Our DFT code, RPA@r²SCAN dielectric matrix at one q-point with its ground state (8 atoms, 4 k-points, 990 empty bands, 150 eV screening cutoff): 32 s on 16 vCPUs (Intel Xeon).", "Our DFT code, DD-RSH-CAM single point (8 atoms, 54 k-points): 20 s on 16 vCPUs (Intel Xeon 6975P-C).", "Our DFT code, DD-RSH-CAM's screened stand-in single point with band energies (8 atoms, 54 k-points, bands at 1 k-point): 28 s on 16 vCPUs (AMD EPYC).", "Our DFT code, r²SCAN single point, 2 runs (8 atoms): 6 s (54 k-points) and 10 s (256 k-points) on 4 vCPUs (AMD EPYC).", "Our DFT code, r²SCAN single point with band energies, 3 runs (8 atoms): from 6 s (5×5×5 k-mesh, bands at 4 k-points) to 10 s (54 k-points, bands at 19 k-points) on 4 vCPUs (AMD EPYC), summing to 25 s.", "Our DFT code, HSE06 single point with band energies (8 atoms, 54 k-points, bands at 1 k-point): 18 s on 16 vCPUs (AMD EPYC).", "Our DFT code, r²SCAN DFPT Γ-point phonons, permittivity and Born charges with their ground state (8 atoms, 54 k-points, 6×6×6 k-mesh for the density and further k-points of its own for the field's response): 75 s on 4 vCPUs (AMD EPYC).", "pydefect, finite-size charge corrections, 10 runs: 1 to 2 s each on 4 vCPUs (AMD EPYC), summing to 11 s.", "Its runs, timed or not, include those on the perfect crystal, and the semilocal search for the defect's structures."]}}